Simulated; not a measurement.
{"formula": "Cs2UBr6", "space_group": "Fm-3m", "property": "magnetic ground state among collinear orders", "method": {"name": "r²SCAN+U (U = 1 eV on uranium)", "program": "dft", "known_error": "On oxides and halides of Ce and uranium we have tested it on only two measured magnets, which are too few to give its error."}, "notes": ["The moments are spins alone, and a site's is that within a sphere whose radius is about 0.4 of its atom's shortest bond.", "The values with spin–orbit coupling rest on a further run, with no atom moved and the spins started along c. All the others leave it out.", "The moments on uranium are the spins alone, without the orbital moment, which opposes the spin and is usually as large or larger. The real moments on uranium, and their order, may be quite different, or they may vanish.", "In our tests on UO₂, CeO₂ and CeF₃, the gap in r²SCAN+U was about 1 to 3 eV too narrow (against the measured gaps in Chen and Kaltsoyannis, J. Phys. Chem. C 126, 11426, 2022; Lukens et al., Chemical Science, 2023; and Itoh et al., Journal of Luminescence, 2009).", "With spin–orbit coupling a gap in r²SCAN+U is usually too narrow, so it needn't be nearer the real one than the gap without.", "With a U, an order of the f orbitals can distort a crystal far more than it really does."], "caution": "Some of these results are doubtful; see the notes after them.", "values": {"magnetic_order": "ferromagnetic", "kind_of_order_is_decided_in_this_method": false, "net_moment_μB_per_formula_unit": 2.0, "magnetisation_T": 0.066, "site_moments_μB": {"U": 1.96}, "with_spin_orbit": {"sizes_of_spin_moments_μB": {"U": 1.84}, "net_spin_moment_μB_per_formula_unit": 1.9}, "without_it_on_the_same_k_points": {"sizes_of_spin_moments_μB": {"U": 1.96}, "net_spin_moment_μB_per_formula_unit": 2.0}, "list_of_orders": [{"order": "spins opposed in 2/3 of the U–U pairs at 7.92 Å and 1/3 at 7.95 Å", "energy_meV_per_magnetic_atom": -0.1}, {"order": "spins opposed in 2/3 of the U–U pairs at 7.92 Å and 2/3 at 7.95 Å", "energy_meV_per_magnetic_atom": -0.1}, {"order": "parallel spins", "energy_meV_per_magnetic_atom": 0}, {"order": "spins opposed in none of the U–U pairs at 7.92 Å and all at 7.95 Å", "energy_meV_per_magnetic_atom": 0.1}]}, "structure": {"cell": {"a": 11.227}, "sites": [["Cs", "8c", 0.25, 0.25, 0.25], ["U", "4a", 0, 0, 0], ["Br", "24e", 0.2482, 0, 0]], "relaxed_in": "r²SCAN+U (U = 1 eV on uranium)", "starting_structure": "a calculated one from the Materials Project"}, "ground_state": {"method": "r²SCAN+U", "program": "dft", "energy_above_hull_meV_per_atom": 0}, "notes_on_the_results": {"notes": ["By their coarse meshes of k-points, the list's energies can be several meV off.", "The crystal's relaxation began in space group I4/mmm with 9 atoms in the primitive cell, and ended within 0.03 Å of the higher symmetry of space group Fm-3m.", "The magnetic order is undecided, since the lowest states are too close to rank with confidence. One of them has opposed spins and no net moment, and the values are for another. The spins lie 7.9 Å or more apart and hardly couple, so they would be paramagnetic at all but the lowest temperatures.", "No state is clearly lower than this one, of those found from five collinear starts. The list's distances and energies, per U, are from rougher runs with fewer k-points, on the structure relaxed from parallel spins. With the full k-points, and relaxed only where that promised a gain, the best other state lies 0.1 meV per U lower. That is so slight that parallel spins are shown by convention. The gap depends on the order: in r²SCAN+U and on the same k-points, another state, with opposed spins and no net moment, has a gap that is 0.09 eV wider. The list leaves out the state without moments, which lies at +1186.", "An order of the f orbitals strains the crystal by up to 0.4% and shifts atoms by up to 0.01 Å, which is averaged out in the structure that is given.", "The electrons with a U may settle in several states, and this is the lowest that a search found in this cell. The orbitals with a U have less symmetry than the starting structure, and the atoms were free to follow. A run that starts from free atoms' orbitals, with high parallel spins, ends instead in another insulating state. That lies 39 meV per atom above the lowest state that a search of the orbitals finds, with both on a starting guess that a learned potential had relaxed and DFT hadn't."]}}